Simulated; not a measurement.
{"formula": "Nb3W2Mo3", "space_group": "Immm", "property": "optical response and colour of a metal", "method": {"name": "r²SCAN", "program": "dft", "known_error": "In our tests on 21 metals, its reflectance near 633 nm missed the measured one by 4 percentage points in the median, but by 19 to 28 in copper, TiN and AuAl₂, and in an earlier test by 38 in VN."}, "notes": ["The spectrum is that of independent particles, without local fields or spin–orbit coupling. The free electrons' damping isn't calculated, but taken as 0.1 eV. The transitions between bands are smeared by 0.1 eV, and their lifetimes, which would smooth peaks and dips, are left out.", "A reflectance is a flat surface's at normal incidence, and the colour is that of its mirror reflection in daylight. They and ε are means over polarisations. The film is free-standing and has that mean ε, and the sunlight is AM1.5G. The sphere is far smaller than the wavelength, and a value for a range is a mean over photon energy.", "The lowest plasmon is taken as the first energy at which ε₁ rises through zero with an ε₂ under 2, or under 5 if that zero is sharp. The strongest peak of energy loss can lie far higher. Over 8 eV ε₁ often grazes zero, so the plasmon can be many eV wide, and another zero could have counted. Its energy hasn't been tested against measurement."], "structure": {"cell": {"a": 4.522, "b": 4.539, "c": 12.823}, "sites": [["Nb", "2a", 0, 0, 0], ["Nb", "4j", 0.5, 0, 0.3748], ["W", "4i", 0, 0, 0.2493], ["Mo", "2c", 0.5, 0.5, 0], ["Mo", "4j", 0.5, 0, 0.1269]], "relaxed_in": "r²SCAN", "starting_structure": "a calculated one from the Alexandria database"}, "values": {"unscreened_plasma_energy_of_free_electrons_eV": 7.46, "least_unscreened_plasma_energy_over_polarisations_eV": 7.07, "polarisation_of_plasmon_and_onset": "none, as they are those of the mean ε", "lowest_plasmon_eV": 11.78, "interband_onset_eV": null, "reflectance_percent": {"450 nm": 61, "550 nm": 58, "633 nm": 60, "650 nm": 61}, "permittivity_at_633_nm": {"ε1": -3.7, "ε2": 26}, "interband_ε2": {"0.5 eV": 40, "0.75 eV": 35, "1 eV": 35, "1.25 eV": 36, "1.5 eV": 31, "2 eV": 25, "3 eV": 20, "5 eV": 24}, "plasmonic_quality_−ε1/ε2_at_633_nm": 0.14, "colour_CIELAB": {"L*": 81, "a*": 2, "b*": -2, "C*": 2}, "sunlight_absorbed_by_an_opaque_piece_percent": 33, "daylight_through_a_10_nm_film_percent": 16, "width_of_hyperbolic_range_eV": 0.0, "absorption_of_a_small_sphere_in_water_um2_per_um3": {"400 to 700 nm": 10, "700 to 1350 nm": 3.8}, "mean_interband_ε2_from_800_to_2500_nm": 35}, "ground_state": {"method": "r²SCAN", "program": "dft", "energy_above_hull_meV_per_atom": 51, "magnetic_order": "none"}, "notes_on_the_results": {"notes": ["The free electrons' plasma energy is 7.46 eV (7.6 along a, 7.7 along b and 7.1 along c). The mean ε₁ first rises through zero at 3.57 eV, but with an ε₂ of 15 that is too damped to count as a plasmon. The lowest zero that is sharp, or has little loss, is the plasmon at 11.78 eV.", "Up to 8 eV, the mean ε₂ of the transitions between bands has a local peak of 24 at 4.9 eV. It is already over 1 at 0.3 eV, the lowest energy that is looked at, so no onset is given. A clear window, in which it stays under 1 just above the plasmon, is looked for only where the plasmon lies under 5 eV.", "The absorption of a small sphere of it in water has no strong, clear peak between 0.5 and 5 eV, but rises to 22 μm² per μm³ by 5 eV. The sphere's plasmon needs ε₁ near −3.5 and a small ε₂.", "From 2.16 eV to 2.46 eV, ε₁ is negative for one polarisation and positive for another, and that is the widest of several such stretches. But to count as hyperbolic it has to be larger in size than ε₂ in both, and no such range is 0.05 eV wide. Within that stretch it comes nearest at 2.36 eV, where ε is −0.60 + 26i along a, 0.05 + 27i along b and 0.37 + 26i along c.", "The remaining notes are on the crystal's structure and ground state.", "The crystal lies 51 meV per atom above another structure of this formula, one built by analogy with a form of V₃W₂Mo₃, in space group Immm too but with its atoms arranged differently."]}, "run_times": {"this_property": ["r²SCAN single point with independent-particle optics (8 atoms, 480 k-points, 240-point k-mesh for the optics, 136 bands, k·p interpolation between the k-points): 2.1 min on 4 vCPUs (Intel Xeon)."]}}